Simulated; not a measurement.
{"material": "amorphous SiO₂/largely crystalline HfO₂ with an oxide layer of 75% C and 25% Ag", "family": "dipole layers between amorphous silica and largely crystalline hafnia", "design": {"dopant": "C", "codopant": "Ag", "share": 25}, "added_cations_1e14_per_cm2": {"Ag": 1.81, "C": 5.44}, "method": "Learned potentials made this structure. NEP89 quenched the two films, and PET-MAD relaxed them, and then, with every mass set to 25 u, melted the middle of the stack at 5000 K, held it at 3200 K for 4.5 ps, cooled it to 1400 K in 9 ps and then to 100 K, and relaxed it. r²SCAN at 500 eV (PAW, Γ point, dipole correction) then relaxed it for up to 12 steps, towards 0.12 eV/Å. Atoms tagged 0 stayed where the potentials put them, and those tagged 2 moved as one body. The undoped stacks' and crystalline oxides' values were calculated beforehand in the DFT code, with the same PAW files. A threshold shift is the vacuum step of a blank, which is the same stack with a layer of HfO₂, less this stack's. In trials with C alone, no chain of bonds joined the silica to the hafnia in 12 of 16 cells. The shift of such a cell is that of two separate faces with the oxide between them, and not of a bonded gate stack. About half of the carbon was free CO₂.", "check_against_measurements": "This method missed its check: for six elements, differences between mean shifts were 0.32 V off, where 0.25 was allowed and predicting no change gives 0.44. That supports a large change's direction, and not its size. The other quantities are unchecked. No measured shift was compared for Ag. No measured shift was compared for C.", "limits": "There is no silicon channel, gate metal or fixed charge, and the layer was put at the interface by hand. The potentials have no explicit long-range electrostatics. PET-MAD's energies favour large dipoles more than r²SCAN's do, so it probably exaggerates differences between layers. The slab's free faces can set its gap. The melt's height is fixed by an assumed volume for each oxide, which the added thickness mostly repeats.", "note": "This is one small glass. Its step scatters from glass to glass by 0.6 to 1.2 V, depending on the layer, so only the mean of many is a prediction. A state's shares are as the DFT code divides it among the atoms, and another division would give other shares.", "zero_of_the_shifts": "The blank only adds HfO₂ to HfO₂, which should shift nothing, yet its vacuum step lies 0.26 ± 0.05 V from that of the stack with no layer, for an unknown cause. So the zero of these shifts is unsure by about that much, and those from the blank were mostly more negative than the measured ones.", "threshold_shift_of_all_cells_V": {"mean": -0.97, "standard_error": 0.121, "cells": 117, "mean_from_the_stack_with_no_layer": -0.696}, "r2SCAN": {"vacuum_step_hafnia_less_silica_eV": 1.989, "slab_gap_eV": 1.185, "highest_filled_state_shares": {"O": 0.45, "Si": 0.0, "Hf": 0.03, "C": 0.01, "Ag": 0.51}, "lowest_empty_state_shares": {"O": 0.46, "Si": 0.09, "Hf": 0.0, "C": 0.43, "Ag": 0.02}, "threshold_shift_V": -2.939, "largest_force_left_eV_per_angstrom": 0.552, "dopants": {"Ag": {"effective_coordination_number": 2.7, "oxygen_bond_angstrom": 2.205, "share_of_its_oxygens_on_Si": 0.2, "share_of_its_oxygens_on_Hf": 0.6}, "C": {"effective_coordination_number": 2.12, "oxygen_bond_angstrom": 1.181, "share_of_its_oxygens_on_Si": 0.08, "share_of_its_oxygens_on_Hf": 0.31}}, "Si_O_Si_bridges": 47, "oxygens_on_one_Si": 2, "O_O_bonds": 0}, "structure_from_the_learned_potentials": {"cell_angstrom": [10.5, 10.5, 30.0], "elements": "O O O O Si O O Si O O O Si O O Si O O Si O O O O O O O O O O Si O Si O Si O O Si O Si O O O O Si O Si O O Si O O Si Si Si O O Si O O O O O Si Si O Si Si O Si Si Si O O O O O O O O O O Hf Hf Hf Hf Hf O Hf O O Hf Hf O O O O O O O O Hf O O O Hf Hf O Hf O O Hf Hf O Hf O O Hf O O O O O O Hf O O Hf Hf Hf O O Hf Hf Hf O Hf O O O O O O O O O C O O O O C O O C C O O O Ag O C O Ag O O C", "tags": "010000101011000010001100101101100111011101101010101010001111111000110110212121212221211122121222221122121221111222212111122112112111222211111221111111111111111111111", "positions_angstrom": [[1.927, 1.31, 7.734], [0.744, 0.472, 14.557], [3.949, 4.829, 5.962], [0.362, 1.265, 5.613], [1.901, 1.433, 6.101], [4.692, 8.739, 5.478], [6.668, 6.385, 12.354], [2.369, 4.428, 6.092], [1.241, 1.488, 12.233], [0.579, 6.617, 7.536], [9.157, 5.838, 11.92], [5.539, 5.449, 11.659], [9.398, 4.539, 7.314], [5.057, 4.369, 8.163], [8.849, 8.543, 6.158], [2.846, 0.21, 5.586], [0.939, 9.421, 12.209], [0.757, 1.27, 8.85], [10.086, 7.746, 5.437], [2.122, 8.178, 5.957], [9.352, 0.359, 12.494], [0.586, 3.997, 11.952], [7.41, 8.107, 5.525], [7.438, 3.297, 8.539], [5.363, 2.655, 10.105], [5.612, 6.641, 6.772], [4.867, 7.869, 9.553], [2.475, 8.201, 10.538], [5.364, 5.053, 6.732], [9.457, 4.561, 16.956], [4.486, 2.756, 11.463], [6.166, 9.104, 7.596], [8.04, 3.655, 7.062], [2.953, 3.165, 11.158], [0.101, 5.252, 9.679], [8.97, 8.363, 9.348], [9.86, 1.13, 8.046], [0.438, 0.298, 13.028], [4.557, 1.249, 12.051], [0.742, 2.541, 9.833], [2.357, 2.89, 5.539], [8.529, 9.772, 10.078], [8.003, 6.983, 11.654], [6.804, 4.389, 6.251], [1.408, 2.73, 11.298], [1.598, 4.3, 7.548], [4.572, 9.064, 11.897], [5.981, 8.136, 6.289], [6.814, 0.006, 11.912], [1.528, 5.65, 5.338], [5.294, 10.446, 11.394], [9.491, 1.085, 6.458], [6.084, 3.815, 9.259], [8.904, 10.156, 6.007], [3.611, 9.394, 7.784], [0.962, 7.053, 6.019], [5.089, 4.025, 12.337], [10.472, 8.125, 9.978], [8.015, 7.219, 10.04], [1.113, 10.458, 9.752], [6.304, 5.048, 10.285], [8.305, 9.918, 11.714], [4.007, 7.881, 10.921], [8.875, 8.168, 7.732], [4.966, 9.235, 8.675], [0.256, 5.11, 8.052], [4.188, 6.385, 11.558], [10.461, 5.268, 11.249], [3.306, 9.262, 6.185], [1.122, 9.099, 10.625], [5.182, 10.425, 9.76], [8.444, 2.309, 6.238], [2.513, 6.53, 24.6], [2.515, 0.163, 21.022], [2.509, 1.281, 24.603], [9.496, 7.931, 20.747], [6.011, 8.97, 24.659], [2.469, 2.655, 20.62], [4.258, 1.32, 22.649], [4.344, 2.945, 18.976], [9.512, 5.159, 23.129], [4.262, 2.574, 24.233], [0.762, 7.822, 24.23], [9.468, 4.082, 19.365], [7.76, 7.823, 24.23], [2.46, 6.461, 14.027], [0.803, 6.737, 20.496], [9.53, 0.141, 20.975], [7.76, 1.323, 22.648], [0.762, 2.572, 24.231], [0.73, 1.569, 20.509], [2.512, 8.971, 24.662], [2.355, 3.79, 17.019], [0.763, 4.044, 22.842], [0.757, 1.322, 22.647], [2.512, 3.722, 24.66], [9.51, 6.527, 24.601], [7.759, 6.573, 22.646], [2.537, 5.418, 20.903], [2.478, 9.36, 19.466], [6.01, 6.529, 24.601], [9.512, 3.718, 24.654], [0.835, 8.175, 18.979], [2.514, 10.409, 23.134], [9.62, 9.389, 19.338], [6.011, 1.28, 24.603], [6.011, 5.159, 23.13], [8.268, 7.878, 18.595], [9.514, 5.387, 20.986], [7.808, 6.749, 20.501], [4.246, 1.586, 20.502], [7.761, 9.296, 22.843], [6.011, 10.409, 23.133], [9.512, 8.967, 24.654], [6.012, 3.721, 24.657], [7.728, 1.478, 20.499], [4.259, 6.57, 22.644], [7.726, 2.862, 18.951], [5.97, 5.412, 20.998], [6.027, 2.673, 20.844], [7.728, 5.342, 19.1], [4.261, 4.044, 22.843], [4.261, 7.821, 24.231], [7.747, 10.452, 19.105], [9.455, 2.663, 20.821], [7.762, 2.574, 24.231], [5.83, 9.444, 19.212], [6.011, 4.095, 19.396], [4.261, 9.294, 22.844], [0.6, 2.876, 18.929], [2.414, 4.006, 19.006], [4.22, 6.751, 20.47], [9.513, 10.409, 23.131], [0.765, 9.295, 22.844], [2.512, 5.159, 23.13], [7.761, 4.045, 22.842], [5.955, 0.156, 20.959], [4.328, 5.447, 18.934], [4.189, 0.178, 19.003], [0.71, 5.366, 19.027], [0.788, 0.151, 19.057], [9.512, 1.277, 24.603], [0.76, 6.57, 22.646], [6.702, 2.534, 15.481], [7.562, 7.828, 17.411], [6.488, 8.562, 17.437], [9.562, 9.932, 16.934], [4.252, 0.964, 15.122], [9.249, 1.627, 16.263], [4.096, 10.314, 15.103], [0.217, 6.124, 15.8], [1.128, 6.464, 12.13], [9.423, 0.532, 16.568], [1.8, 6.443, 13.1], [6.04, 4.218, 16.927], [4.096, 8.195, 18.958], [3.939, 9.166, 15.087], [3.551, 5.602, 16.773], [7.955, 7.152, 16.489], [10.081, 5.376, 16.403], [8.376, 8.395, 12.337], [1.62, 2.184, 15.766], [2.502, 7.938, 20.89], [6.113, 7.906, 20.482], [6.381, 3.362, 16.207]]}, "structure_after_r2SCAN": {"cell_angstrom": [10.5, 10.5, 30.0], "elements": "O O O O Si O O Si O O O Si O O Si O O Si O O O O O O O O O O Si O Si O Si O O Si O Si O O O O Si O Si O O Si O O Si Si Si O O Si O O O O O Si Si O Si Si O Si Si Si O O O O O O O O O O Hf Hf Hf Hf Hf O Hf O O Hf Hf O O O O O O O O Hf O O O Hf Hf O Hf O O Hf Hf O Hf O O Hf O O O O O O Hf O O Hf Hf Hf O O Hf Hf Hf O Hf O O O O O O O O O C O O O O C O O C C O O O Ag O C O Ag O O C", "tags": "010000101011000010001100101101100111011101101010101010001111111000110110212121212221211122121222221122121221111222212111122112112111222211111221111111111111111111111", "positions_angstrom": [[1.927, 1.31, 7.734], [0.458, -0.002, 14.436], [3.949, 4.829, 5.962], [0.362, 1.265, 5.613], [1.901, 1.433, 6.101], [4.692, 8.739, 5.478], [6.639, 6.372, 12.342], [2.369, 4.428, 6.092], [1.224, 1.351, 12.259], [0.579, 6.617, 7.536], [9.151, 5.821, 11.909], [5.523, 5.42, 11.674], [9.398, 4.539, 7.314], [5.057, 4.369, 8.163], [8.849, 8.543, 6.158], [2.846, 0.21, 5.586], [0.88, 9.288, 12.07], [0.757, 1.27, 8.85], [10.086, 7.746, 5.437], [2.122, 8.178, 5.957], [9.317, 0.349, 12.256], [0.426, 3.862, 11.962], [7.41, 8.107, 5.525], [7.438, 3.297, 8.539], [5.271, 2.661, 10.09], [5.612, 6.641, 6.772], [4.895, 7.857, 9.527], [2.473, 8.14, 10.405], [5.364, 5.053, 6.732], [8.815, 3.664, 16.032], [4.426, 2.747, 11.483], [6.166, 9.104, 7.596], [8.04, 3.655, 7.062], [2.874, 3.161, 11.261], [0.089, 5.186, 9.67], [8.921, 8.304, 9.34], [9.86, 1.13, 8.046], [0.333, 0.116, 12.897], [4.47, 1.226, 12.018], [0.754, 2.491, 9.868], [2.357, 2.89, 5.539], [8.414, 9.71, 9.987], [7.984, 6.942, 11.657], [6.804, 4.389, 6.251], [1.349, 2.642, 11.379], [1.598, 4.3, 7.548], [4.498, 9.03, 11.858], [5.981, 8.136, 6.289], [6.744, -0.013, 11.86], [1.528, 5.65, 5.338], [5.213, 10.426, 11.395], [9.491, 1.085, 6.458], [6.066, 3.792, 9.272], [8.904, 10.156, 6.007], [3.611, 9.394, 7.784], [0.962, 7.053, 6.019], [5.058, 4.003, 12.34], [10.441, 8.076, 9.883], [7.998, 7.143, 10.024], [1.104, 10.406, 9.673], [6.301, 5.005, 10.304], [8.215, 9.889, 11.619], [3.987, 7.838, 10.87], [8.875, 8.168, 7.732], [4.966, 9.235, 8.675], [0.256, 5.11, 8.052], [4.172, 6.346, 11.497], [10.427, 5.184, 11.252], [3.306, 9.262, 6.185], [1.111, 9.021, 10.505], [5.122, 10.428, 9.75], [8.444, 2.309, 6.238], [1.743, 5.477, 23.764], [1.753, -0.876, 20.165], [1.739, 0.228, 23.767], [8.703, 6.902, 19.894], [5.241, 7.917, 23.822], [1.725, 1.626, 19.852], [3.488, 0.267, 21.812], [3.558, 1.894, 18.138], [8.742, 4.106, 22.292], [3.491, 1.52, 23.396], [-0.008, 6.769, 23.394], [8.724, 3.051, 18.54], [6.99, 6.77, 23.394], [2.414, 6.157, 13.946], [0.0, 5.741, 19.683], [8.75, -0.893, 20.122], [6.99, 0.27, 21.812], [-0.008, 1.519, 23.395], [-0.009, 0.551, 19.67], [1.742, 7.918, 23.826], [1.732, 3.472, 16.359], [-0.007, 2.991, 22.006], [-0.013, 0.269, 21.81], [1.742, 2.669, 23.824], [8.74, 5.474, 23.764], [6.988, 5.52, 21.81], [1.761, 4.394, 20.062], [1.698, 8.334, 18.611], [5.24, 5.476, 23.764], [8.742, 2.665, 23.818], [0.056, 7.148, 18.131], [1.744, 9.356, 22.297], [8.842, 8.358, 18.499], [5.241, 0.227, 23.767], [5.241, 4.106, 22.293], [7.473, 6.86, 17.711], [8.712, 4.353, 20.16], [7.029, 5.681, 19.67], [3.477, 0.538, 19.669], [6.991, 8.243, 22.006], [5.241, 9.356, 22.297], [8.742, 7.914, 23.818], [5.242, 2.668, 23.821], [6.972, 0.438, 19.659], [3.489, 5.517, 21.807], [6.976, 1.813, 18.111], [5.262, 4.381, 20.179], [5.26, 1.629, 20.005], [6.972, 4.301, 18.24], [3.491, 2.991, 22.007], [3.491, 6.768, 23.394], [6.977, 9.425, 18.229], [8.712, 1.629, 19.968], [6.992, 1.52, 23.395], [5.085, 8.413, 18.353], [5.252, 3.045, 18.577], [3.491, 8.241, 22.008], [-0.088, 1.893, 18.087], [1.726, 3.105, 18.321], [3.485, 5.738, 19.682], [8.743, 9.356, 22.295], [-0.005, 8.242, 22.008], [1.742, 4.106, 22.294], [6.991, 2.992, 22.005], [5.198, -0.895, 20.094], [3.627, 4.384, 18.235], [3.433, -0.882, 18.145], [-0.116, 4.382, 18.251], [0.013, -0.872, 18.214], [8.742, 0.224, 23.767], [-0.01, 5.517, 21.81], [6.102, 1.883, 14.417], [6.811, 6.853, 16.516], [5.71, 7.55, 16.532], [8.872, 8.871, 16.072], [3.612, 0.236, 15.103], [8.36, 0.572, 15.533], [3.164, 9.667, 15.215], [-0.413, 5.29, 14.97], [1.193, 6.281, 11.964], [8.638, -0.515, 15.797], [1.807, 6.204, 12.988], [5.282, 3.274, 16.083], [3.299, 7.114, 18.028], [2.74, 8.584, 15.294], [2.384, 5.557, 16.542], [7.255, 6.245, 15.56], [9.463, 4.501, 15.544], [8.326, 8.39, 12.275], [1.033, 1.78, 15.432], [1.748, 6.914, 20.027], [5.326, 6.875, 19.609], [5.706, 2.562, 15.264]]}, "run_times": ["melt and quench of 2 cells with the learned potential PET-MAD, 64 runs (165 atoms): 2,186 to 5,695 s each on 4 vCPUs (AMD EPYC, Intel Xeon).", "r²SCAN relaxation, 126 runs (165 atoms): 220 to 1,682 s each on 16 vCPUs (AMD EPYC, Intel Xeon).", "HSE06 single point, 4 runs (165 atoms): 579 to 944 s each on 16 vCPUs (AMD EPYC, Intel Xeon)."]}